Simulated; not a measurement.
{"formula": "Ag2HgGeS4", "space_group": "Pc", "property": "point defect", "of": {"defect": "Ag on Hg's site"}, "method": {"name": "DD-RSH-CAM supercell at one k-point, with the atoms held where r²SCAN left them after a search in PBEsol, and corrected for its size", "program": "VASP 6.6.1, with our DFT code for the band gap and the permittivities, and pydefect 0.10.1 for the correction", "known_error": "This sort of defect wasn't checked systematically, but donors' levels deeper than 0.1 eV were 0.4 eV from measured ones on average, and anion vacancies' 0.2 eV."}, "notes": ["Charges from +3 to −3 were calculated, in a supercell of 48 atoms whose images lie 9.6 Å apart. There, at one mean-value k-point, away from Γ, VASP relaxed 22 defect structures with PBEsol, and then, with r²SCAN, the best at each charge that the defect held. A relaxation stops, often at its first step in the second functional, once it is predicted to gain under 4 meV more in the first or 8 meV in the second, and that gain is counted. One that runs out of steps may have up to 50 meV left. The size correction (after Kumagai and Oba) uses a static permittivity of 12.0 to 13.4 by axis.", "Where Ag has a partly filled d or f shell, its levels are less sure, since its structures and spins are r²SCAN's, and a hybrid too can misplace such a shell.", "Only the nearest neighbours are listed, so longer bonds may be left out.", "The remaining notes are on the crystal's structure and ground state.", "r²SCAN puts Cu's and Ag's filled d levels too high, so such a compound's gap is typically 0.6 to 1.1 eV too narrow, and can close."], "caution": "Some of these results are doubtful; see the notes after them.", "values": {"host_band_gap_eV": 1.94, "stable_charges": null, "transition_levels": [{"charges": "+1/-1", "above_valence_band_eV": null, "below_conduction_band_eV": null}]}, "structure": {"cell": {"a": 6.661, "b": 6.928, "c": 10.405, "beta": 129.46}, "sites": [["Ag", "2a", 0, 0.1512, 0], ["Ag", "2a", 0.2283, 0.317, 0.7537], ["Hg", "2a", 0.7211, 0.3116, 0.2383], ["Ge", "2a", 0.491, 0.1822, 0.4975], ["S", "2a", 0.1596, 0.1835, 0.5001], ["S", "2a", 0.3676, 0.3322, 0.267], ["S", "2a", 0.6081, 0.1179, 0.9922], ["S", "2a", 0.8278, 0.3295, 0.7285]], "relaxed_in": "r²SCAN", "starting_structure": "a calculated one from the Materials Project"}, "ground_state": {"method": "r²SCAN", "program": "our DFT code", "energy_above_hull_meV_per_atom": 0, "magnetic_order": "none"}, "notes_on_the_results": {"notes": ["VASP then ran DD-RSH-CAM on five of the defect's structures and on the perfect cell, with the atoms held. Those are the states that were stable in r²SCAN or might become so, and the hybrid hasn't tested any other charge. The valence-band top is the perfect cell's highest level, moved by r²SCAN's step from its k-point to the true top, and the gap of 1.9 eV is DD-RSH-CAM's by our DFT code. These values leave out spin–orbit coupling, which narrows the ground state's gap by 0.02 eV. DD-RSH-CAM's share of exact exchange falls from 100% at short range to 14% at long range, which is the inverse of the crystal's electronic permittivity, and is half way between at 0.4 Å.", "The study in r²SCAN has these doubts. At a charge of +1, but for the move of the valence-band top to HSE06's, holes are bound hardly more deeply than in the perfect crystal, if at all, and may lie on the host. So that charge isn't counted. Whether a charge more positive than −1 is stable isn't known, since that turns on an energy that this method can't give. The hybrid ran only on its structures, so a level beside a charge of +1 isn't settled here either.", "As the Fermi level rises through the gap, the defect's charge seems to go from +1 to −1. (+1/−1) isn't settled, and came out 0.41 eV above the valence-band top and 1.53 eV below the conduction-band bottom. It takes more than one electron at once, but there the charge 0 lies 0.08 eV higher, so near that a negative U isn't shown.", "Counting from the valence-band top, the study from r²SCAN's energies, in HSE06's gap of 1.5 eV, has (+1/−1) at 0.11 eV. That puts (+1/−1) 1.43 eV below HSE06's conduction-band bottom. Not all of that study's levels are settled.", "At a charge of −1, it has 4 S at 2.49 to 2.56 Å, where Hg had 4 S at 2.54 to 2.61 Å. At a charge of +1, it has 4 S at 2.49 to 2.61 Å, where Hg had 4 S at 2.54 to 2.61 Å, and 2 S atoms have moved 0.7 to 0.9 Å off their sites."]}, "run_times": {"this_property": ["Our DFT code, r²SCAN DFPT permittivity and Born charges with their ground state (16 atoms, 72 k-points, 294-point k-mesh for the density and further k-points of its own for the field's response): 6.9 min on 16 vCPUs (AMD EPYC).", "Our DFT code, RPA@r²SCAN dielectric matrix at one q-point with its ground state (16 atoms, 2 k-points, 1,547 empty bands, 150 eV screening cutoff): 43 s on 16 vCPUs (AMD EPYC).", "Our DFT code, DD-RSH-CAM single point (16 atoms, 54 k-points): 3.6 min on 32 vCPUs (AMD EPYC).", "Our DFT code, DD-RSH-CAM's screened stand-in single point with band energies (16 atoms, 54 k-points, bands at 1 k-point): 3.7 min on 32 vCPUs (AMD EPYC).", "Our DFT code, HSE06 single point with band energies (16 atoms, 54 k-points, bands at 1 k-point): 2.2 min on 32 vCPUs (AMD EPYC).", "Our DFT code, r²SCAN single point with band energies (16 atoms, 54 k-points, bands at 4 k-points): 20 s on 4 vCPUs (AMD EPYC 9R45).", "Our DFT code, r²SCAN DFPT Γ-point phonons, permittivity and Born charges with their ground state (16 atoms, 72 k-points, 294-point k-mesh for the density and further k-points of its own for the field's response): 9.4 min on 16 vCPUs (Intel Xeon).", "pydefect, finite-size charge corrections, 27 runs: 2 to 3 s each on 4 vCPUs (AMD EPYC), summing to 55 s.", "Its runs, timed or not, include those on the perfect crystal, and the semilocal search for the defect's structures."]}}